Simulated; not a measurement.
{"formula": "FeNi2AuN", "space_group": "P4/mmm", "property": "band gap", "method": {"name": "HSE06, without phonons or spin–orbit coupling", "program": "our DFT code", "known_error": "In our tests HSE06 left no gap in two magnets that are measured to have one of about 1 eV or more."}, "notes": ["The calculation keeps the crystal's symmetry, so it could miss a gap that needs orbitals or charges to order, or atoms to pair.", "The remaining notes are on the crystal's structure and ground state.", "r²SCAN can give a metal moments that are too large, or that the real one lacks, and can choose the wrong order."], "values": {"band_gap_eV": 0.0}, "structure": {"cell": {"a": 3.832, "c": 3.855}, "sites": [["Fe", "1a", 0, 0, 0], ["Ni", "2e", 0, 0.5, 0.5], ["Au", "1c", 0.5, 0.5, 0], ["N", "1b", 0, 0, 0.5]], "relaxed_in": "r²SCAN", "starting_structure": "a calculated one from the Alexandria database"}, "ground_state": {"method": "r²SCAN", "program": "our DFT code", "energy_above_hull_meV_per_atom": 0, "band_gap_eV": 0.0, "band_gap_with_spin_orbit_eV": 0.0, "magnetic_order": "antiferromagnetic"}, "repeats": [{"of": "relaxation and ground state", "report": ["VASP relaxed FeNi₂AuN again in r²SCAN, from our DFT code's structure but with its own starting spins, with VASP's own PAW files and energies of the elements. Our DFT code's values are in brackets.", "It has space group P4/mmm, with a = 3.835 Å (3.832 Å), c = 3.849 Å (3.855 Å).", "Formation energy: −0.090 eV per atom (−0.092).", "Volume: 11.32 Å³ per atom (11.32).", "Gap in HSE06: 0.00 eV (0.00).", "Gap in r²SCAN: 0.00 eV (0.00).", "Net moment: 0.00 μB per formula unit (0.00).", "Largest site moment: 2.71 μB (2.74).", "Magnetism: antiferromagnetic, with no net moment. Spins are opposed in 2/3 of the Fe–Fe pairs at 3.84 Å and in 2/3 at 5.43 Å. The spins form alternating (110) layers, 2.7 Å apart. The pairs that N bridges at over 140° are Fe–N–Fe at 3.85 Å (180°), all parallel. The moments within atomic spheres, whose radii are about 0.4 of each atom's shortest bond and so grow with it, are Fe ±2.71, N ±0.04 μB.", "This is the lowest state found from seven collinear starts. On the structure relaxed from parallel spins, rougher runs with fewer k-points give the states these energies in meV per Fe, by the share of Fe–Fe pairs that are opposed: this order (all at 3.83 Å and none at 3.87 Å), −34; none at 3.83 Å and all at 3.87 Å, −33; all at 3.83 Å and all at 3.87 Å, −7.7; parallel, 0. With each relaxed and with the full k-points, this state lies 37 meV per Fe below parallel spins. The list leaves out further states, from +15.2 up."], "run_times": {"this_calculation": ["The learned potential PET-OMat, finite-difference Hessian to precondition DFT's relaxation, 3 runs: from 8 s to 13 s (both of those: 5 atoms) on 4 vCPUs (AMD EPYC), summing to 33 s."]}}], "run_times": {"this_property": ["Our DFT code, HSE06 single point with band energies, 2 runs (10 atoms, 128 k-points, bands at 9 k-points, spin-polarised): 52 s to 2.2 min each on 16 vCPUs (AMD EPYC).", "Our DFT code, PBEsol+U single point, 2 runs (10 atoms, 32 k-points, spin-polarised): 6 to 8 s each on 4 vCPUs (AMD EPYC).", "Our DFT code, PBEsol+U search for the lowest filling of the orbitals (10 atoms, 32 k-points, spin-polarised, light settings): 26 s on 4 vCPUs (AMD EPYC).", "Together these used 52 vCPU-minutes."]}}